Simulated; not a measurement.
{"property": "migration barrier of a dopant or an impurity", "host": "Sc2O3", "host_structure": "bixbyite", "guest": "Ti", "defect": "interstitial Ti", "charge": 2, "unpaired_electrons": 2, "choice_of_charge": "A rough first look in r²SCAN tried the charges +4, +3 and +2. This one was taken as the lowest of those over part of the gap. It needn't be the stable one at a given Fermi level.", "definition": "The highest point of the lowest path that was found on which the guest can travel without end in at least one direction, counted from the defect's lowest form (a form is a relaxed local minimum), at a fixed charge and spin. As for diffusion in equilibrium, the path needn't pass through that form, though a guest that starts there has to get out of it first. The guest may take a host atom's site while that atom stays beside it (within 3.3 Å for the lowest form, unless the path has a lower one, and about 4.7 Å on the way, or 0.3 Å more in the larger cell). It leaves out the energy to form the defect, and any trapping at others.", "method": "Plane-wave PAW DFT in our DFT code, on the host's r²SCAN lattice, with the supercell fixed and all atoms free. Forms were relaxed from many starts and joined by climbing-image elastic bands, in r²SCAN at 420 eV, in 80 sites with one mean-value k-point. The search then went on from its low forms and hops in 320 sites with the Γ point. In all it took 293 relaxations and 165 bands in r²SCAN. r²SCAN's barrier is from single points on the deciding structures, at 520 eV with one mean-value k-point. HSE06's adds to each of those the change from r²SCAN to HSE06 in the 80-site cell, where both relaxed the forms and the bands. HSE06 had no search of its own. The number of unpaired electrons was held, and a path on which it changes could be lower. A charged cell has a uniform background, and no correction, which would nearly cancel in a barrier. There is no zero-point, thermal, spin–orbit or added dispersion term.", "known_errors": "Against measured barriers of interstitials, r²SCAN missed 13 in covalent semiconductors, mostly silicon, by 0.11 eV on average (at worst 0.75 too low); 5 of H, Li and He in TiO₂, SnO₂ and In₂O₃ by 0.42 eV on average (at worst 1.15 too low); and 10 loosely measured ones, most in nitrides, by 0.43 eV on average (at worst 1.15 too low). HSE06 did about as well. None was of a halogen or in HfO₂, ZrO₂ or Al₂O₃, and a measured barrier can include trapping or be along a harder direction. The search can miss a lower form or path. A second one, with other random starts and twice the effort, moved 3 of 97 barriers by over 0.1 eV. VASP, on the same structures, came within 0.02 eV of 18 r²SCAN barriers of closed-shell defects in hosts with a gap, on average, and 0.11 at worst.", "migration_barrier_eV": {"r2SCAN": 2.03, "HSE06": 2.06}, "r2SCAN_barrier_is_for_travel": "in all three dimensions", "directions": {"about": "These are r²SCAN's as relaxed, and those by extent count from form A. Directions and planes are in the conventional cell, and stand for their equivalents, which together may span more dimensions than one path does. All but the lowest had a lighter search, and so are upper bounds.", "r2SCAN_barriers_by_extent_of_travel_eV": {"in all three dimensions": 2.03}}, "path": {"about": "Structures and energies here are r²SCAN's as relaxed, before the final single points, and energies count from form A. A letter stands for all of a form's copies by symmetry, and a hop may be taken either way. Up to five of the lowest forms are listed, with those on the path. Other atoms than those named may lie well off their sites.", "forms": {"A": {"r2SCAN_energy_eV": 0.0, "is": "Ti between the sites. Nearest to the guest are 6 O at 2.09 Å."}, "B": {"r2SCAN_energy_eV": 0.16, "is": "Ti between the sites. Nearest to the guest are 6 O at 2.04 to 2.18 Å and 1 Sc at 2.53 Å."}, "C": {"r2SCAN_energy_eV": 0.61, "is": "Ti between the sites. Nearest to the guest are 4 O at 1.96 to 2.02 Å, 2 O at 2.28 Å and 1 Sc at 2.43 Å."}, "D": {"r2SCAN_energy_eV": 0.92, "is": "Ti 0.5 Å from a site of Sc, with a displaced Sc atom 2.5 Å from it. Nearest to the guest are 3 O at 1.98 to 2.01 Å, 3 O at 2.35 to 2.39 Å and 1 Sc at 2.46 Å."}, "E": {"r2SCAN_energy_eV": 1.06, "is": "Ti on a site of Sc, with a displaced Sc atom 2.6 Å from it. Nearest to the guest are 6 O at 1.96 to 2.25 Å."}}, "hops": [{"hop": 1, "between": ["C", "B"], "largest_moves": "Ti by 2.1 Å", "r2SCAN_energies_along_it_eV": [0.61, 0.98, 1.66, 2.03, 1.44, 1.12, 0.61, 0.16], "is_the_highest": true, "its_moments_or_occupations_change_on_the_way": true}], "a_sequence_of_hops_that_repeats": [1, 1], "at_the_highest_saddle": "Nearest to the guest are 4 O at 1.92 to 2.09 Å.", "r2SCAN_top_of_the_lowest_path_found_that_passes_through_A_as_relaxed_eV": 2.47}, "other_spins_with_energies_over_this_lowest_form": [{"unpaired_electrons": 0, "is_a_closed_shell": true, "lowest_form_eV": {"r2SCAN_in_the_smaller_cell": 0.64}, "top_of_its_path_eV": {"r2SCAN_in_the_smaller_cell": 2.43}}], "r2SCAN_as_relaxed_by_sites_in_the_supercell_eV": {"80": 2.24, "320": 2.03, "80, for the larger cell's form and saddle": 2.24}, "structures": {"about": "The cells are the host's r²SCAN ones. The atoms are those within 4.5 Å of the guest, in Å from it, as r²SCAN relaxed them. The saddle needn't lie beside the lowest form.", "space_group": "Ia-3 (206)", "conventional_cell_ang": [[9.835, 0.0, 0.0], [0.0, 9.835, 0.0], [0.0, 0.0, 9.835]], "supercell_ang": [[-9.835, 9.835, 9.835], [9.835, -9.835, 9.835], [9.835, 9.835, -9.835]], "lowest_form": ["Ti 0.00 0.00 0.00", "O -0.98 1.43 -1.17", "O -1.17 0.98 1.43", "O -1.43 -1.17 -0.99", "O 1.17 -0.98 -1.43", "O 1.43 1.17 0.98", "O 0.99 -1.43 1.17", "Sc -2.66 0.36 -0.02", "Sc 0.02 -2.66 -0.36", "Sc 0.36 0.02 2.66", "Sc -0.01 2.66 0.36", "Sc -0.36 -0.01 -2.66", "Sc 2.66 -0.36 0.01", "O -3.43 -1.17 1.06", "O -1.06 -3.43 1.17", "O -1.17 -1.06 3.43", "O 1.06 3.43 -1.17", "O 1.18 1.06 -3.43", "O 3.43 1.17 -1.06", "O -3.77 1.09 -1.55", "O 1.55 -3.77 -1.10", "O -1.55 3.77 1.09", "O -1.09 -1.55 -3.77", "O 3.77 -1.09 1.55", "O 1.10 1.55 3.77", "Sc -2.47 -2.47 2.47", "Sc 2.47 2.47 -2.47", "Sc -2.48 2.46 2.48", "Sc -2.48 -2.48 -2.46", "Sc 2.46 -2.48 2.48", "Sc -2.45 2.48 -2.48", "Sc 2.48 -2.45 -2.48", "Sc 2.48 2.48 2.45", "O -3.89 1.52 1.18", "O -1.17 -3.89 -1.52", "O -1.52 1.18 -3.89", "O 1.52 -1.18 3.89", "O 1.18 3.89 1.52", "O 3.89 -1.52 -1.18"], "highest_saddle": ["Ti 0.00 0.00 0.00", "O 1.45 -1.25 0.10", "O -1.41 1.37 -0.18", "O -0.75 -0.96 1.69", "O 1.35 1.42 -0.73", "O -0.87 -0.86 -2.33", "Sc 0.60 0.69 -2.50", "Sc 0.08 2.49 0.98", "O 1.54 1.18 1.97", "Sc -2.48 0.36 1.34", "Sc 2.83 0.24 0.61", "Sc 0.27 -2.75 0.95", "O -1.14 1.67 2.48", "Sc 0.20 0.29 3.36", "O -3.35 -0.65 -0.22", "O -1.04 -3.28 -0.62", "O 1.83 -0.83 -2.92", "Sc 2.39 -2.28 -1.51", "Sc -2.54 -2.15 -1.49", "O -0.93 1.78 -3.10", "Sc -1.98 2.82 -1.56", "O -0.76 3.96 -0.16", "O 3.92 -1.14 -0.61", "O 1.61 -3.84 -0.24", "Sc -2.30 0.31 -3.63", "O -3.45 -1.10 2.47", "O 3.79 -0.67 2.10", "Sc 3.04 2.75 -1.56", "O 1.52 -3.33 2.48", "O -1.18 -3.72 2.10", "Sc 0.27 -1.91 -4.00", "O 4.17 1.58 -0.17", "Sc -1.93 -2.22 3.37"]}, "warnings_in_any_run_including_those_set_aside": {"cutoff_below_recommended": "The cutoff of 420 eV is below the recommended 500 eV.", "changed_orbitals": "An atom's p, d or f electrons moved to other orbitals or atoms between two SCF runs.", "changed_spin": "The magnetic moment of an atom or the cell changed by 0.3 Bohr magnetons between two SCF runs.", "neb_electronic_states": "The barrier may be based on energies from two different electronic states.", "neb_end_point": "The last end point is at least 0.629 eV higher than another geometry on the same side of the energy maximum, so the barrier from this end point is underestimated."}, "run_times": ["a first look at one charge, with several r²SCAN relaxations side by side, in our DFT code (81 atoms): 462 s on 16 vCPUs (AMD EPYC).", "a stretch of the search, which is many r²SCAN relaxations and elastic bands, in our DFT code, 6 runs (81 atoms): 986 to 7,433 s each on 16 vCPUs (AMD EPYC, Intel Xeon).", "a stretch of the search, which is many r²SCAN relaxations and elastic bands, in our DFT code, 2 runs (81 to 321 atoms): 6,053 to 6,536 s each on 32 vCPUs (AMD EPYC).", "r²SCAN single point, in our DFT code, 6 runs (81 atoms): 14 to 51 s each on 16 vCPUs (AMD EPYC, Intel Xeon).", "r²SCAN single point, at the higher cutoff and on the finer mesh, in our DFT code, 3 runs (321 atoms): 315 to 405 s each on 16 vCPUs (AMD EPYC).", "relaxations in r²SCAN and then in HSE06, in our DFT code, 2 runs (81 atoms): 166 to 264 s each on 16 vCPUs (AMD EPYC).", "elastic bands in r²SCAN and then in HSE06, with their ends' relaxations, in our DFT code (81 atoms): 2,002 s on 16 vCPUs (AMD EPYC).", "HSE06 single point, in our DFT code (81 atoms): 148 s on 16 vCPUs (AMD EPYC)."]}